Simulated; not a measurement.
{"formula": "Sc12Ir3Br16", "space_group": "P-1", "property": "Bader charges", "method": {"name": "r²SCAN+rVV10, with Bader's analysis of the density", "program": "our DFT code", "known_error": "In our tests on over 100 crystals, our DFT code's and VASP's mean charges of an element differed by 0.01 e in the median, and by about 0.3 e at most, in perchlorates, where our DFT code's match a calculation with all the electrons."}, "notes": ["Sites are numbered by element in the order of the structure's list, and are given only where an element's atoms differ by 0.05 e or more.", "A Bader charge is not an oxidation state: in a salt it's usually smaller, and in an alloy it also counts how the atoms share the space.", "Our own script averages the atoms' charges, and gives any maximum of the density on a bond between two like atoms of a non-metal or metalloid to those atoms.", "Electrons between the atoms, as in an electride, count as an atom's unless the density has a maximum there.", "The values leave out spin–orbit coupling.", "The remaining notes are on the crystal's structure and ground state.", "The ground state's band edges weren't searched for again with spin–orbit coupling, so its gap with that may be too wide. The ground state's two gaps alone don't show whether spin–orbit coupling has inverted the bands.", "Without a U, r²SCAN+rVV10 can turn an insulating oxide or halide with moments into a metal.", "r²SCAN+rVV10 can give a metal moments that are too large, or that the real one lacks, and can choose the wrong order."], "caution": "The crystal's structure or ground state is in some doubt; see the notes after the results.", "values": {"mean_charges_e": {"Sc": 1.66, "Ir": -2.76, "Br": -0.73}, "charges_of_unlike_sites_e": {"Ir1": -2.86, "Ir2": -2.71}, "mean_basin_volumes_Å3": {"Sc": 11.4, "Ir": 31.1, "Br": 37.7}}, "structure": {"cell": {"a": 8.873, "b": 10.497, "c": 11.184, "alpha": 116.48, "beta": 102.13, "gamma": 101.84}, "sites": [["Sc", "2i", 0.0771, 0.7451, 0.844], ["Sc", "2i", 0.1379, 0.0367, 0.811], ["Sc", "2i", 0.2247, 0.9637, 0.1893], ["Sc", "2i", 0.286, 0.2564, 0.1561], ["Sc", "2i", 0.3947, 0.8401, 0.7477], ["Sc", "2i", 0.4546, 0.7902, 0.0236], ["Ir", "1a", 0, 0, 0], ["Ir", "2i", 0.3405, 0.0004, 0.999], ["Br", "2i", 0.0637, 0.7441, 0.5947], ["Br", "2i", 0.0771, 0.914, 0.3552], ["Br", "2i", 0.1621, 0.6569, 0.0369], ["Br", "2i", 0.1989, 0.4963, 0.296], ["Br", "2i", 0.3107, 0.3429, 0.9571], ["Br", "2i", 0.331, 0.569, 0.739], ["Br", "2i", 0.4009, 0.2574, 0.4053], ["Br", "2i", 0.4453, 0.0655, 0.6838]], "relaxed_in": "r²SCAN+rVV10", "starting_structure": "a calculated one from the Materials Project"}, "ground_state": {"method": "r²SCAN+rVV10", "program": "our DFT code", "energy_above_hull_meV_per_atom": 0, "magnetic_order": "ferromagnetic", "kind_of_order_is_decided_in_this_method": false}, "notes_on_the_results": {"notes": ["The basins leave out 3% of the cell, where the density is under 0.001 electrons per bohr³.", "The remaining notes are on the crystal's structure and ground state.", "The magnetic order is undecided, since a rougher run with opposed spins, which are slight within the atomic spheres, ended near or below parallel spins and wasn't followed up.", "The ground state's Fermi level lies less than 0.1 eV below a gap of about 0.9 eV, with 1 hole between them for every 31 atoms."]}, "run_times": {"this_property": ["Our DFT code, r²SCAN+rVV10 single point with Bader charges (31 atoms, 120 k-points, spin-polarised): 4.7 min on 16 vCPUs (AMD EPYC)."]}}